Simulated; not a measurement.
{"formula": "TiInO3", "space_group": "P-1", "property": "random alloy", "of": {"alloy": "(Ti1-xInx)2O3", "x": 0.5}, "method": {"name": "r²SCAN+U (U = 1.4 eV on Ti) on a special quasirandom cell of 60 atoms, at 0 K and without the entropy of mixing; the gap is HSE06's without spin–orbit coupling, from that cell's highest filled level to its lowest empty one", "program": "The DFT code, and icet 4.0 for the arrangement", "known_error": "In our tests on seven magnetic oxides of Ti or V, HSE06's gap was 0.9 to 2.2 eV wider than the measured one."}, "notes": ["The gap is that of one small arrangement, whose outermost levels may lie on a few atoms, so it can differ in a larger cell.", "HSE06 can hold up the moments of an open d shell, and open a false gap in a compound that is really a metal, or make a real gap far too wide.", "r²SCAN+U can choose the wrong magnetic order for an end member, or give one to a crystal that really has none.", "The distances are means over each shared site's 6 nearest atoms.", "Ti is spread evenly over 2 kinds of site, though real atoms may prefer one.", "The formation energy is relative to tetragonal In, Ti's fitted energy and O₂'s fitted energy.", "The TiO₂ on the hull lies 8 meV per atom below its usual form, which is in space group P4_2/mnm (COD 9001681)."], "caution": "Some of these results are doubtful; see the notes after them.", "structure": {"cell": {"a": 5.335, "b": 5.378, "c": 5.673, "alpha": 118.08, "beta": 90.4, "gamma": 119.89}, "sites": [[{"Ti": 0.5, "In": 0.5}, "2i", 0.143, 0.2869, 0.4344], [{"Ti": 0.5, "In": 0.5}, "2i", 0.356, 0.7111, 0.0671], ["O", "2i", 0.0532, 0.8004, 0.2492], ["O", "2i", 0.2483, 0.7996, 0.7468], ["O", "2i", 0.4546, 0.4987, 0.2493]], "relaxed_in": "r²SCAN+U", "starting_structure": "one between the relaxed Ti2O3 and In2O3, both begun in the structure of Ti2O3, which is a measured one from the Crystallography Open Database"}, "values": {"band_gap_eV": 1.32, "mixing_energy_meV_per_atom": 27.0, "interaction_parameter_eV_per_shared_site": 0.27, "formation_energy_eV_per_atom": -2.499, "net_spin_moment_μB_per_atom": null, "mean_sizes_of_spin_moments_in_atomic_spheres_μB": {"Ti": 0.67}, "density_g_per_cm3": 5.92, "volume_Å3_per_atom": 11.81, "volume_above_vegards_law_percent": 0.4, "mean_nearest_neighbour_distances_Å": {"Ti–O": 2.1, "In–O": 2.18}}, "ground_state": {"method": "r²SCAN+U", "program": "dft", "energy_above_hull_meV_per_atom": 130}, "notes_on_the_results": {"notes": ["Among measured and predicted phases the hull is of TiO2 (I4_1/amd) and InO (I4/mmm), and lies 103 meV per atom below the end members in this structure, from which the mixing energy is taken.", "The cell's spins were started in the antiferromagnetic order that was found for Ti2O3, with its ions' orbitals filled as in the end members. No other start was tried, so a lower state may exist, and a real alloy's spins may be disordered. The mixing energy is taken from each end member's own lowest state, which for In2O3 has no moments.", "The cell's net moment of 0.03 μB per atom doesn't count as a value, since it depends on how this one arrangement shares the atoms between the two directions of spin.", "A U can give moments to a compound with one d electron that really has none, as it does the metal SrVO₃, and VO₂, whose ions really pair. An end member here has similarly small moments, so the alloy's values may share that doubt.", "The structure is the supercell's average, in Ti2O3's symmetry, and the atoms lie up to 0.17 Å from its sites. A learned potential took the relaxation's first steps, and DFT finished it."]}, "run_times": {"this_property": ["r²SCAN+U single point, 10 runs (spin-polarised): from 7 s (10 atoms, 6×6×6 k-mesh, light settings) to 83 s (20 atoms, 108 k-points, light settings) on 4 vCPUs, summing to 5.6 min.", "r²SCAN+U search for the lowest filling of the orbitals, 6 runs (spin-polarised, light settings): from 10 s (20 atoms, 18 k-points) to 5.5 min (10 atoms, 3×3×3 k-mesh) on 4 vCPUs, summing to 14 min.", "r²SCAN+U single point, 39 runs: from 3 s (10 atoms, 5×5×5 k-mesh, light settings) to 3.0 min (20 atoms, 256 k-points, spin-polarised) on 4 vCPUs, summing to 17 min.", "r²SCAN+U single point, 2 runs (20 atoms, spin-polarised): 13 s (200 k-points) and 43 s (256 k-points) on 16 vCPUs (AMD EPYC).", "r²SCAN+U relaxation, 6 runs: from 6 s (10 atoms, 432 k-points, 7 steps) to 39 s (10 atoms, 336 k-points, spin-polarised, 2 steps) on 16 vCPUs, summing to 2.1 min.", "r²SCAN+U relaxation, 3 runs (spin-polarised): from 3 s (20 atoms, 90 k-points, 2 steps) to 6 s (20 atoms, 90 k-points, 14 steps) on one H100 GPU, summing to 13 s.", "r²SCAN+U relaxation, 14 runs: from 8 s (10 atoms, 108 k-points, spin-polarised, 7 steps) to 2.8 min (10 atoms, 180 k-points, spin-polarised, 11 steps) on 4 vCPUs, summing to 14 min.", "r²SCAN+U single point with band energies (20 atoms, 256 k-points, bands at 306 k-points, spin-polarised): 3.0 min on 16 vCPUs (Intel Xeon).", "r²SCAN+U single point with band energies, 2 runs (20 atoms, 256 k-points, spin-polarised): 53 s (bands at 30 k-points) and 85 s (bands at 41 k-points) on 4 vCPUs.", "The learned potential PET-MAD, first guess at the structure, which DFT may not use (20 atoms): 14 s on 4 vCPUs (AMD EPYC).", "r²SCAN single point, 2 runs (20 atoms, spin-polarised): 13 s (40 k-points) and 14 s (60 k-points) on 16 vCPUs (Intel Xeon).", "r²SCAN single point (10 atoms, 7×7×7 k-mesh): 17 s on 4 vCPUs (Intel Xeon).", "r²SCAN relaxation, 4 runs (20 atoms): from 8 s (24 k-points, 2 steps) to 25 s (168 k-points, 2 steps) on 16 vCPUs (Intel Xeon), summing to 59 s.", "r²SCAN single point with band energies, 3 runs (10 atoms, 7×7×7 k-mesh): from 18 s (bands at 21 k-points) to 23 s (bands at 61 k-points) on 4 vCPUs (Intel Xeon), summing to 60 s.", "The learned potential PET-OMat, relaxations of the shaken end members, with the choice of their supercell (60 atoms): 35 s on 4 vCPUs (AMD EPYC).", "icet and the learned potential PET-OMat, search for a special quasirandom structure, and its relaxation to start DFT from (60 atoms): 38 s on 4 vCPUs (AMD EPYC).", "r²SCAN+U relaxation, unconverged (60 atoms, 3×3×3 k-mesh, spin-polarised, 6 steps): 9.8 min on 16 vCPUs (Intel Xeon).", "r²SCAN+U relaxation (60 atoms, 3×3×3 k-mesh, spin-polarised, 5 steps): 2.1 min on 16 vCPUs (AMD EPYC).", "r²SCAN+U single point (60 atoms, 4×4×4 k-mesh, spin-polarised): 5.6 min on 16 vCPUs (Intel Xeon).", "r²SCAN+U single point with band energies, 2 runs (60 atoms, 4×4×4 k-mesh, spin-polarised): 8.0 min (bands at 22 k-points) and 13 min (bands at 125 k-points) on 16 vCPUs (Intel Xeon).", "HSE06 single point with band energies (60 atoms, 12 k-points, bands at 1 k-point, spin-polarised): 4.4 min on 32 vCPUs (Intel Xeon).", "Together these used 18 vCPU-hours and 13 s of an H100.", "Its runs, timed or not, include those on its pure end members."]}}